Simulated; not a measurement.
{"formula": "HfCuZn4", "space_group": "P4/mmm", "property": "plasma frequency and Fermi velocity", "method": {"name": "r²SCAN", "program": "The DFT code and BoltzTraP2 26.3.1", "known_error": "In our tests on 28 metals, its plasma frequencies missed the measured ones by 13% in the median and were mostly too high, most of all in the magnets Fe and FeSn, at 1.7 and 2.6 times the measured."}, "notes": ["BoltzTraP2 interpolated the bands from 225 irreducible k-points. The sums over the Fermi surface are at 300 K, without spin–orbit coupling. The plasma frequency is Drude's, unscreened. All electrons are taken to have one mean free path λ, which isn't calculated. Correlations that make electrons heavier are left out."], "structure": {"cell": {"a": 2.984, "c": 9.865}, "sites": [["Hf", "1a", 0, 0, 0], ["Cu", "1d", 0.5, 0.5, 0.5], ["Zn", "2g", 0, 0, 0.3563], ["Zn", "2h", 0.5, 0.5, 0.1991]], "relaxed_in": "r²SCAN", "starting_structure": "a calculated one from the Alexandria database"}, "values": {"plasma_frequency_eV": 6.15, "rms_fermi_velocity_1e5_m_per_s": 7.89, "resistivity_times_mean_free_path_1e-16_ohm_m2": 10.8, "lowest_plasma_frequency_eV": 4.41, "highest_plasma_frequency_eV": 6.85, "resistivity_times_mean_free_path_along_best_axis_1e-16_ohm_m2": 8.64, "resistivity_times_mean_free_path_along_worst_axis_1e-16_ohm_m2": 21.2}, "ground_state": {"method": "r²SCAN", "program": "dft", "energy_above_hull_meV_per_atom": 78, "magnetic_order": "none"}, "notes_on_the_results": {"notes": ["The plasma frequency is 6.85 eV in the ab plane and 4.41 along c, with a root mean square of 6.15. On their own k-mesh, these sums have 0.34 states per eV and atom at the Fermi level.", "The resistivity times λ is 8.64 × 10⁻¹⁶ Ω m² in the ab plane and 21.2 along c, with a harmonic mean of 10.8."]}, "run_times": {"this_property": ["r²SCAN single point with band energies, 3 runs (6 atoms, 484 k-points): from 13 s (bands at 98 k-points) to 19 s (bands at 320 k-points) on 4 vCPUs, summing to 48 s.", "BoltzTraP2, band interpolation and Boltzmann transport, 2 runs (6 atoms): 10 s (4 bands, 98 irreducible k-points) and 11 s (5 bands, 225 irreducible k-points) on 4 vCPUs (AMD EPYC).", "Together these used 4.6 vCPU-minutes."]}}